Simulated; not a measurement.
{"formula": "CaWO4", "space_group": "I4_1/a", "property": "the optical frequencies, with the atoms that move in each", "method": {"name": "lattice dynamics at Γ, starting from the crystal as relaxed in LAK", "program": "VASP 6.6.1", "run_in": "LAK", "as_run": ["VASP calculated the vibrations at Γ from displacements in LAK, for the relaxed crystal."], "in_general": "The harmonic frequencies at the zone centre of the primitive cell are calculated in the ground state's own method and magnetic order, for a metal or an insulator. They leave out the longitudinal shift, anharmonicity and the rest of the zone, so they can't show that a crystal is stable. Against 15 or more crystals' measurements, r²SCAN's and HSE06's highest frequency was typically 2 or 3% off, more if soft. Our DFT code gives the force constants, or VASP the forces on displaced atoms, from which our own scripts take them. The scripts impose the crystal's symmetry and the acoustic sum rule, and find the modes."}, "notes": ["VASP calculated the vibrations at Γ from displacements in LAK, for the relaxed crystal."], "values": {"lowest_optical_vibration_at_Γ_in_cm⁻¹": 93, "highest_vibration_at_Γ_without_the_longitudinal_shift_in_cm⁻¹": 927}, "structure": {"origin_choice": 2, "cell": {"a": 5.264, "c": 11.429}, "sites": [["Ca", "4a", 0, 0.25, 0.125], ["W", "4b", 0, 0.25, 0.625], ["O", "16f", 0.1515, 0.0077, 0.7105]], "relaxed_in": "LAK", "starting_structure": "a measured one from the Crystallography Open Database"}, "notes_on_the_results": {"notes": ["Optical vibrations at Γ in cm⁻¹, each with the element that has the largest share of its kinetic energy: 93 (84% W), 121 (×2, 80% W), 153 (×2, 95% O), 181 (66% Ca), 198 (×2, 94% Ca), 204 (×2, 84% Ca), 216 (100% O), 225 (94% Ca), 245 (78% O), 275 (100% O), 276 (×2, 93% O), 308 (×2, 90% O), 335 (100% O), 336 (97% O), 404 (97% O), 409 (×2, 96% O), 439 (97% O), 442 (100% O), 784 (90% O), 793 (×2, 88% O), 798 (×2, 89% O), 840 (88% O), 923 (100% O), 927 (100% O). In a polar crystal these are the transverse frequencies.", "Each element's frequency in cm⁻¹, if one of its atoms moved in every primitive cell, all in step, with the other atoms held, as a root mean square over sites and directions: Ca 203, W 298 and O 530. The root mean square of all the frequencies at Γ, with the three acoustic ones as zero, is 457 cm⁻¹."]}, "run_times": {"this_calculation": ["VASP, LAK forces in one displaced cell for Γ phonons, 14 runs (12 atoms, 75 k-points): 78 s to 2.5 min each on 16 vCPUs, summing to 26 min."]}}